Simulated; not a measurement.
{"formula": "C5H11ClN4O", "space_group": "P2_1", "property": "spin–orbit splittings at the band edges", "method": {"name": "r²SCAN with spin–orbit coupling", "program": "dft", "known_error": "In our tests on 11 semiconductors with no atom heavier than tellurium, r²SCAN's split-off energies were typically 5% under the measured ones (in Carrier and Wei, arXiv:cond-mat/0403409), while its gaps are usually too narrow, and its spin splittings have had only one test against measurement (Sakano et al., arXiv:1205.3005)."}, "notes": ["The bands, and so the gap, were made self-consistent with spin–orbit coupling, with no atom moved.", "Coordinates of k are in the reciprocal axes of the conventional cell.", "The remaining notes are on the crystal's structure and ground state.", "In a crystal of molecules, the gap in r²SCAN+rVV10 was typically 35 to 45% narrower than by G₀W₀ in our tests."], "values": {"r²SCAN_gap_without_the_coupling_eV": 4.21, "r²SCAN_gap_with_the_coupling_eV": 4.21, "valence_top_at": "Γ", "conduction_bottom_at": "zone-boundary point k = (0.5, 0, −0.5)", "valence_spin_splitting_meV": 0, "valence_spin_splitting_coefficient_α_eV_Å": "under 0.05", "conduction_spin_splitting_meV": 0, "conduction_spin_splitting_coefficient_α_eV_Å": "under 0.05"}, "structure": {"cell": {"a": 5.097, "b": 10.396, "c": 7.301, "beta": 94.87}, "sites": [["C", "2a", 0.0583, 0, 0.4636], ["C", "2a", 0.053, 0.6351, 0.5569], ["C", "2a", 0.0702, 0.5315, 0.8598], ["C", "2a", 0.0742, 0.4321, 0.7059], ["C", "2a", 0.1735, 0.0202, 0.0368], ["H", "2a", -0.005, 0.4566, 0.4083], ["H", "2a", 0.0294, 0.8446, 0.261], ["H", "2a", 0.0759, 0.2073, 0.5106], ["H", "2a", 0.0865, 0.2166, 0.2087], ["H", "2a", 0.1774, 0.9244, 0.9755], ["H", "2a", 0.2431, 0.7126, 0.7958], ["H", "2a", 0.243, 0.5262, 0.9578], ["H", "2a", 0.2505, 0.6413, 0.5111], ["H", "2a", 0.2775, 0.4089, 0.6819], ["H", "2a", 0.3497, 0.0311, 0.1316], ["H", "2a", 0.416, 0.9467, 0.5525], ["O", "2a", 0.3362, 0.0049, 0.4582], ["N", "2a", 0.0729, 0.66, 0.7609], ["N", "2a", 0.1622, 0.1183, 0.8903], ["N", "2a", 0.3728, 0.1585, 0.8453], ["N", "2a", 0.4478, 0.7053, 0.2084], ["Cl", "2a", 0.4214, 0.3359, 0.2217]], "relaxed_in": "r²SCAN+rVV10", "starting_structure": "a measured one from the Crystallography Open Database"}, "ground_state": {"method": "r²SCAN+rVV10", "program": "dft", "energy_above_hull_meV_per_atom": 266, "magnetic_order": "none"}, "notes_on_the_results": {"notes": ["Without the coupling, neither edge is a threefold level that lies clear of the other bands, so no split-off energy is given.", "Spins at the valence edge: the band's two branches lie within 1 meV of each other. Near Γ they have no splitting that is linear in k, or one with a coefficient under 0.05 eV Å. The fit gives about 0.008, which is too small to be resolved here.", "Spins at the conduction edge: the band's two branches lie within 1 meV of each other. Near the zone-boundary point k = (0.5, 0, −0.5) they have no splitting that is linear in k, or one with a coefficient under 0.05 eV Å."]}, "run_times": {"this_property": ["r²SCAN single point, 2 runs (44 atoms): 8 s (36 k-points) and 16 s (108 k-points) on 16 vCPUs (AMD EPYC).", "r²SCAN single point with band energies, 2 runs (44 atoms, 36 k-points): 9 s (bands at 10 k-points) and 13 s (bands at 77 k-points) on 16 vCPUs (AMD EPYC).", "r²SCAN+SOC single point with band energies (44 atoms, 36 k-points, with a search for the band edges over many further k-points): 1.7 min on 16 vCPUs (AMD EPYC).", "Together these used 39 vCPU-minutes."]}}